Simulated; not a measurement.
{"title": "The resistivity that dilute Mg adds to Mo", "method": "Plane-wave PAW DFT in our DFT code, at 570 eV with a Fermi–Dirac smearing of 0.1 eV. In a small cell of 64 sites, r²SCAN relaxed each defect from one or more shaken starts with no symmetry, and the lowest end was searched for lower electronic and magnetic states in each functional but LAK, which is run without spin, and only where r²SCAN finds no moment. A moment that gains under 0.01 eV is dropped. That form, and up to two within 0.2 eV of it, were then relaxed with their symmetry held in a large cell of 216 sites at the crystal's own lattice, which chose between them. The resistivity is that of a lone defect in the infinite metal, to all orders in the large cell's self-consistent potential (on 4×4×4 k-points), and is averaged over its equivalent sites and orientations. One at.% is one defect for each 100 of the crystal's atoms. PBEsol, RPBE and LAK take the same structure, scaled to their own volume of the crystal. It's the cold, dilute limit, with no phonons, clusters or Kondo effect, and with no spin–orbit coupling unless that is named.", "our tests": "In our r²SCAN tests on about ten symmetric defects in six good metals, a denser mesh or a smearing of 0.04 eV changed the resistivity by at most 2%, and a cell of half the size by at most 4% (or 5% for one very weak scatterer). On 28 impurities' places, about twice as many fresh starts of the same kinds found nothing lower by more than about 0.01 eV, but other kinds of start often did. The functionals' spread is no bound on the error. Where H, B, C, N, O, F, P, S, Cl or Ar stands for a host atom, it was also searched from farther off that site. That found a lower form or pair at about one site in five, as their records say. Other guests had that search only in a few roomy hosts. About 600 of the searched sites also had a wider search in VASP, which led to a still lower form or pair at about 4% of them, so some of the rest probably have one too.", "lab check": "This method passed its lab check on elemental metals. The main method differed from the measured residual resistivities of 67 solutes and vacancies, in 12 elemental metals, by 30% on average, where our limit for passing is 35%. The 6 vacancies were off by a factor of 1.6 on average (5 too high), and the 12 solutes in cobalt by a factor of 1.6 on average (11 too low). The worst was a magnetic solute, too low by a factor of 4.9 in r²SCAN, but within a quarter in three other functionals. The main method differed from 6 less certain values, among them Ru's only two, by a factor of 2.3 on average. We found no measurement for Rh, Ir or a compound.", "host": {"formula": "Mo", "structure": "bcc", "space group": "Im-3m (229)", "a, b and c in r²SCAN, Å": [3.151, 3.151, 3.151]}, "defects": [{"defect": "Mg on the Mo site", "the added resistivity in the dilute limit, in µΩ·cm per at.%, as a mean over directions": {"r²SCAN": 4.15, "PBEsol": 3.92, "RPBE": 4.08, "LAK": 4.55}, "the methods' range, as % of their mean": 15, "that resistivity from the small cell, in r²SCAN": {"relaxed": 4.15, "with the host's atoms left on their sites": 3.89}, "the relaxed defect, in r²SCAN": {"nearest atoms' distances from it, Å (and those of their sites in the perfect crystal)": ["8 Mo at 2.78 (2.73)", "6 Mo at 3.12 (3.15)"], "largest move of a host atom, Å": 0.05, "swelling of the crystal at a fixed number of sites, Å³, from the stress": 0.7, "Bader charge, e": 1.57}, "search": {"starts": 1}, "doubts": ["Some of these results are doubtful; see the notes after them."], "notes_on_the_results": {"doubts": ["Its r²SCAN energy of formation is about 0.3 eV lower than in the small cell, and so may not have converged."]}}], "series": ["The resistivity of Mg in place of an atom in conductors for wiring", "The resistivity of foreign atoms on the Mo site of Mo"], "structures, in r²SCAN": {"crystal": {"primitive vectors, Å": [[-1.5755, 1.5755, 1.5755], [1.5755, -1.5755, 1.5755], [1.5755, 1.5755, -1.5755]], "atoms, Å": ["Mo 0 0 0"], "supercell, in primitive vectors": [[6, 0, 0], [0, 6, 0], [0, 0, 6]]}, "Mg on the Mo site": {"place in the crystal, Å": [0.0, 0.0, 0.0], "nearest atoms, from there": ["Mg 0 0 0", "Mo 1.605 1.605 -1.605", "Mo -1.605 -1.605 1.605", "Mo 1.605 -1.605 1.605", "Mo -1.605 1.605 -1.605", "Mo -1.605 1.605 1.605", "Mo 1.605 1.605 1.605", "Mo 1.605 -1.605 -1.605", "Mo -1.605 -1.605 -1.605", "Mo 3.118 0 0", "Mo -3.118 0 0", "Mo 0 3.118 0", "Mo 0 0 3.118", "Mo 0 -3.118 0", "Mo 0 0 -3.118", "Mo 0 -3.157 3.157", "Mo 0 3.157 -3.157", "Mo -3.157 0 3.157", "Mo 3.157 3.157 0", "Mo 3.157 0 3.157", "Mo -3.157 3.157 0", "Mo 0 3.157 3.157", "Mo 0 -3.157 -3.157", "Mo 3.157 0 -3.157", "Mo 3.157 -3.157 0", "Mo -3.157 0 -3.157", "Mo -3.157 -3.157 0"]}}, "run_times": ["r²SCAN relaxation of the perfect crystal in our DFT code (1 atoms): 5 s on 8 vCPUs (AMD EPYC).", "r²SCAN relaxations from several starts, without symmetry, in our DFT code (64 atoms): 592 s on 16 vCPUs (AMD EPYC).", "r²SCAN search for lower electronic states in our DFT code (64 atoms): 450 s on 16 vCPUs (AMD EPYC).", "PBEsol stresses of the perfect crystal, for its volume, in our DFT code (1 atoms): 10 s on 8 vCPUs (AMD EPYC).", "PBEsol search for lower electronic states in our DFT code (64 atoms): 137 s on 16 vCPUs (AMD EPYC).", "RPBE stresses of the perfect crystal, for its volume, in our DFT code (1 atoms): 6 s on 8 vCPUs (AMD EPYC).", "RPBE search for lower electronic states in our DFT code (64 atoms): 167 s on 16 vCPUs (AMD EPYC).", "r²SCAN relaxation in our DFT code (216 atoms): 142 s on 16 vCPUs (AMD EPYC).", "r²SCAN residual resistivity in our DFT code, 3 runs (64 to 216 atoms): 36 to 380 s each on 16 vCPUs (AMD EPYC).", "PBEsol residual resistivity in our DFT code (216 atoms): 290 s on 16 vCPUs (AMD EPYC).", "RPBE residual resistivity in our DFT code (216 atoms): 294 s on 16 vCPUs (AMD EPYC).", "LAK stresses of the perfect crystal, for its volume, in our DFT code (1 atoms): 7 s on 8 vCPUs (AMD EPYC).", "LAK residual resistivity in our DFT code, in which at least one calculation stopped for want of memory: 514 s on 16 vCPUs (AMD EPYC).", "LAK residual resistivity in our DFT code (216 atoms): 29 s on one H100.", "r²SCAN single point on the perfect supercell in our DFT code, 2 runs (64 to 216 atoms): 11 to 58 s each on 16 vCPUs (AMD EPYC).", "PBEsol single point on the perfect supercell in our DFT code (216 atoms): 51 s on 16 vCPUs (AMD EPYC).", "RPBE single point on the perfect supercell in our DFT code (216 atoms): 58 s on 16 vCPUs (AMD EPYC).", "r²SCAN stresses of the perfect crystal, for its volume, in our DFT code (1 atoms): 6 s on 8 vCPUs (AMD EPYC)."]}